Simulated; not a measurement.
{"formula": "ScTeSe", "space_group": "Cmcm", "property": "surface energy and work function", "of": {"face": "(0 0 1)", "termination": "ScTeSe, with ScTeSe at 2.71 Å beneath it as cut"}, "method": {"name": "r²SCAN+rVV10 on a slab", "program": "dft", "known_error": "In our r²SCAN tests, work functions were 0.2 eV too low on average and up to 0.7 (37 faces of 16 crystals), and five elements' mean surface energies within 21% of measurement; compounds' are untested."}, "notes": ["The surface stress is rough: in our test on one face of a metal, it went from 0.8 to 1.9 N/m with the mesh and the thickness.", "The cut breaks 6.8 Sc–Se (2.72 Å) and 3.4 Te–Te (2.90 Å) bonds per nm², for the two new faces together.", "The slab is bare and stoichiometric. A learned potential (PET-OMat) chose its cut and starting positions, from which r²SCAN+rVV10 relaxed it. A reconstruction may have been missed, and no other thickness was tried.", "The values leave out spin–orbit coupling."], "caution": "Some of these results are doubtful; see the notes after them.", "values": {"surface_energy_J_per_m2": 0.41, "work_function_eV": null, "tensile_surface_stress_averaged_over_directions_N_per_m": 0.5, "outer_atoms_move_out_from_slab_middle_A": {"Sc": -0.54, "Te": 0.5, "Se": -0.08}}, "structure": {"cell": {"a": 4.023, "b": 14.558, "c": 5.429}, "sites": [["Sc", "4c", 0, 0.1854, 0.25], ["Te", "4c", 0, 0.5355, 0.25], ["Se", "4c", 0, 0.81, 0.25]], "relaxed_in": "r²SCAN+rVV10", "starting_structure": "a calculated one from the Alexandria database", "slab": {"atoms": 18, "thickness_A": 16.3, "surface_cell": {"a": 4.02, "b": 7.55, "gamma": 105.4}}}, "ground_state": {"method": "r²SCAN+rVV10", "program": "dft", "energy_above_hull_meV_per_atom": 68, "magnetic_order": "none"}, "notes_on_the_results": {"notes": ["The crystal has next to no gap, but the slab has one of 0.44 eV, and its Fermi level is taken at the middle of that. So its levels are unreliable, and aren't given as values.", "Relaxing moves Se atoms by up to 1.4 Å, so the values are of a face that has rearranged, and may no longer end as it was cut."]}, "run_times": {"this_property": ["The learned potential PET-OMat, first guess at the structure, which DFT may not use (6 atoms): 14 s on 4 vCPUs (Intel Xeon).", "The learned potential PET-OMat, screening and relaxations of candidate slabs, 3 runs (at most 112 atoms): from 37 s (1 face) to 2.8 min (15 faces) on 16 vCPUs (AMD EPYC), summing to 4.5 min.", "r²SCAN+rVV10 relaxation in a fixed cell (18 atoms, 45 k-points, cell with vacuum, 8 steps): 2.7 min on 4 vCPUs (Intel Xeon 6975P-C).", "r²SCAN+rVV10 relaxation in a fixed cell (24 atoms, 36 k-points, cell with vacuum, 6 steps): 86 s on 16 vCPUs (Intel Xeon).", "r²SCAN+rVV10 single point, 4 runs: from 40 s (6 atoms, 1,260 k-points) to 2.6 min (18 atoms, 112 k-points, cell with vacuum) on 4 vCPUs, summing to 6.2 min.", "r²SCAN+rVV10 single point with band energies (18 atoms, 112 k-points, bands at 32 k-points, cell with vacuum): 55 s on 16 vCPUs (AMD EPYC).", "r²SCAN+rVV10 relaxation in a fixed cell (12 atoms, 63 k-points, cell with vacuum, 3 steps): 12 s on 16 vCPUs (AMD EPYC).", "r²SCAN+rVV10 single point, 2 runs: 10 s (12 atoms, 140 k-points, cell with vacuum) and 13 s (6 atoms, 1,260 k-points) on 16 vCPUs (AMD EPYC).", "Together these used 2.6 vCPU-hours.", "These runs were for 3 cuts of its faces together."]}}